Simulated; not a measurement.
{"material": "C2/m CuAl(11-2) on I4₁/amd Sn(110)", "family": "joints between two conductors", "design": {"substrate": "Sn", "film": "CuAl", "fit": 1}, "method": "One abrupt interface between two stoichiometric slabs in vacuum, at 0 K, with the film strained to the substrate. Indices are on the axes of each space group's standard setting. Each crystal was relaxed beforehand in r²SCAN+rVV10 in VASP. The learned potential PET-MAD ranked its faces and endings, and with D3 chose the arrangement, and but for magnetic metals and some other magnets set the film's thinning and inner displacements and each slab's far face, which DFT holds as they are. r²SCAN+rVV10 in our DFT code (PAW, 480 eV, dipole correction) relaxed up to 6 Å on each side of the interface, and the same atoms of each slab alone, for up to three pairs of endings. The values are those of the pair with the highest work of separation less the cost of its two cuts, which is the potential's less what the bare slabs gain in DFT. That pair's bare film is then compared, by its shape, with a table, made once beforehand, of the substrates that this library's calculations relaxed for the same cut of its face. Here the most like of them lies clearly above the lowest in a cell that tiles this one, of those with no more paired anions. So the film is also started from that lowest slab, strained to fit, and relaxed and run in the same way as the search's. It ends 0.16 J/m² lower, so the work of separation, the film's bare levels and the contact potential are that film's.", "check_against_measurements": {"summary": "The works were compared with published values for 30 pairs. The 6 pairs of solid elements, whose values rest on estimated surface energies, were 0.27 J/m² off (root mean square), but the 24 of a metal on a carbide, nitride or boride, mostly measured as liquid drops and then raised by 28% (the median by which the solid metals' calculated surface energies exceed their liquids' measured surface tensions), were 1.3 J/m² too high on average, and their differences hardly beat predicting none (1.15 against 1.26 J/m²). The work functions of 41 faces, nearly all of elements, were 0.31 eV off, and 0.11 eV too low on average. Works between other compounds, and the distance, are unchecked. About a fifth of the library was added after this comparison: most of its magnets, ordered alloys and semimetals, every crystal of over 24 atoms, and those with Pr, Nd or a noble gas.", "properties": {"work of separation": {"bar": "missed, with an error in a change of 1.18 J/m², against a bar of 0.45 and 1.44 for predicting no change", "least_change_taken_as_resolved": "1.45 J/m²"}, "contact potential": {"bar": "missed, with an error in a change of 0.41 eV, against a bar of 0.30 and 0.82 for predicting no change", "least_change_taken_as_resolved": "0.45 eV"}}}, "warnings": ["Nothing tests how far the two crystals would react in time, or whether this interface could be grown. Other faces, endings or oxygen contents can give very different values."], "caution": "Some of these results are doubtful; see the notes after them.", "substrate": {"formula": "Sn", "space_group": "I4_1/amd", "lattice_lengths_A": [5.836, 5.836, 3.185], "face": "(110)", "cells_in_the_ending": 1, "outer_planes_before_relaxing": "Sn, Sn at 2.1 Å", "bare_work_function_eV": 4.57}, "film": {"formula": "CuAl", "space_group": "C2/m", "lattice_lengths_A": [11.932, 4.062, 6.834], "face": "(11-2)", "cells_in_the_ending": 1, "outer_planes_before_relaxing": "Cu, Cu at 0.6 Å, CuAl at 1.1 Å, CuAl₂ at 1.7 Å", "on_the_relaxed_bare_face": "each element's outermost atom lies at a depth of 0.0 Å for Cu and 0.3 Å for Al", "note": "The lattice lengths are the unstrained crystal's, and the bare levels the strained film's.", "bare_work_function_eV": 4.42}, "fit": "1 cell of CuAl(11-2) on 4 of Sn(110), with [1-10] along [001], in 52.6 Å² and 74 atoms; the film is strained by +1.1% and −3.3% in the plane and +0.9% along its normal", "values": {"work_of_separation_J_per_m2": 1.91, "shortest_distance_across_A": 2.6, "contact_potential_eV": -0.15}, "standard_errors": {}, "definitions": {"work_of_separation_J_per_m2": "The energy to part the interface into two relaxed slabs, with the film still strained.", "shortest_distance_across_A": "The shortest distance between an atom of the substrate and one of the film.", "contact_potential_eV": "The film's work function less the substrate's, on the bare faces that join."}, "search": ["the learned potential PET-MAD, with D3's dispersion, relaxed 48 placings of 3 pairs of endings, and has a work of separation of 2.13 J/m² for this one, against its own bare slabs", "Sn ends, before relaxing and in one cell of its face, in Sn, Sn at 2.1 Å", "CuAl ends, before relaxing and in one cell of its face, in Cu, Cu at 0.6 Å, CuAl at 1.1 Å, CuAl₂ at 1.7 Å"], "other_endings": ["with CuAl ending in Cu, CuAl at 0.6 Å, CuAl₂ at 1.1 Å, CuAl at 1.5 Å, the search's own cells rank 0.11 J/m² behind in the same DFT, and that pair was taken no further", "with CuAl ending in CuAl, CuAl₂ at 0.6 Å, CuAl at 0.9 Å, CuAl at 1.4 Å, the search's own cells rank 0.23 J/m² behind in the same DFT, and that pair was taken no further"], "bonding": "shortest distance across 2.60 Å (Cu–Sn, the film's atom first); contacts within 1.17 times their covalent radii and 0.7 Å of both atoms' shortest: Cu–Sn 22.8 per nm² at 2.60–2.90 Å, Al–Sn 7.6 per nm² at 2.85–2.93 Å", "structure": {"cell_A": [[-6.371, 0.0, 0.0], [0.0, -8.254, 0.0], [0.0, 0.0, 38.4]], "symbols": "Sn Sn Sn Sn Sn Sn Sn Sn Sn Sn Sn Sn Sn Sn Sn Sn Sn Sn Sn Sn Sn Sn Sn Sn Al Al Cu Al Cu Al Al Cu Cu Cu Al Al Cu Al Cu Al Al Cu Cu Cu Al Al Cu Al Cu Al Al Cu Cu Cu Al Al Cu Al Cu Al Al Cu Cu Cu Al Al Cu Al Cu Al Al Cu Cu Cu", "substrate_atoms": 24, "positions_from_the_learned_potential_A": [[-3.18, -4.12, 7.56], [-3.97, -2.06, 9.55], [-4.77, -4.12, 11.68], [-2.0, -2.02, 13.78], [-3.41, -3.95, 15.8], [-3.34, -1.53, 17.43], [-1.59, -8.25, 7.56], [-2.38, -6.19, 9.55], [-3.18, -8.25, 11.68], [-0.35, -6.0, 13.65], [-1.61, -7.95, 15.7], [-2.17, -5.83, 17.77], [-6.37, -4.12, 7.56], [-0.79, -2.06, 9.55], [-1.58, -4.12, 11.68], [-5.23, -1.97, 13.76], [-0.11, -4.0, 15.89], [-0.2, -1.68, 17.98], [-4.77, -8.25, 7.56], [-5.56, -6.19, 9.55], [-6.36, -8.25, 11.68], [-3.51, -6.1, 13.74], [-4.95, -7.97, 15.68], [-5.3, -6.66, 18.44], [-5.77, -4.04, 30.68], [-6.09, -8.09, 30.63], [-1.34, -5.74, 30.74], [-1.84, -3.21, 30.84], [-2.01, -0.83, 30.41], [-3.47, -7.13, 30.37], [-4.22, -1.96, 30.06], [-3.5, -4.67, 29.91], [-5.5, -6.08, 29.38], [-1.21, -7.34, 28.76], [-0.39, -1.8, 28.85], [-1.2, -4.89, 28.43], [-2.65, -2.9, 28.26], [-2.99, -0.47, 28.07], [-3.42, -6.28, 27.89], [-4.84, -4.24, 27.83], [-5.59, -7.65, 27.42], [-4.8, -1.82, 27.36], [-0.48, -3.19, 26.79], [-2.51, -4.54, 26.26], [-1.74, -6.99, 26.23], [-2.5, -2.11, 25.85], [-3.94, -0.09, 25.71], [-4.33, -5.89, 25.56], [-4.72, -3.44, 25.41], [-6.16, -1.42, 25.27], [-0.52, -4.79, 24.88], [-6.13, -7.24, 24.86], [-1.8, -0.34, 24.29], [-3.84, -1.71, 23.75], [-3.05, -4.15, 23.72], [-3.81, -7.54, 23.32], [-5.23, -5.49, 23.22], [-5.65, -3.06, 23.03], [-6.06, -0.62, 22.86], [-1.09, -6.84, 22.72], [-1.84, -1.97, 22.36], [-1.08, -4.42, 22.31], [-3.12, -5.74, 21.8], [-5.13, -7.13, 21.24], [-4.38, -1.37, 21.24], [-5.13, -4.69, 20.8], [-0.22, -2.68, 20.64], [-0.52, -0.23, 20.41], [-0.96, -6.06, 20.31], [-2.42, -4.03, 20.15], [-3.02, -7.49, 20.0], [-2.41, -1.61, 19.86], [-4.48, -2.94, 19.28], [-0.15, -4.32, 18.64]], "relaxed_positions_A": [[-3.18, -4.12, 7.56], [-3.97, -2.06, 9.55], [-4.77, -4.12, 11.68], [-2.19, -1.98, 13.72], [-3.35, -3.92, 15.81], [-3.39, -1.5, 17.51], [-1.59, -8.25, 7.56], [-2.38, -6.19, 9.55], [-3.18, -8.25, 11.68], [-0.5, -6.02, 13.7], [-1.54, -7.99, 15.78], [-2.24, -5.83, 17.82], [-6.37, -4.12, 7.56], [-0.79, -2.06, 9.55], [-1.58, -4.12, 11.68], [-5.46, -2.04, 13.77], [0.02, -4.1, 15.97], [-0.22, -1.76, 18.04], [-4.77, -8.25, 7.56], [-5.56, -6.19, 9.55], [-6.36, -8.25, 11.68], [-3.62, -6.09, 13.7], [-4.89, -7.99, 15.62], [-5.39, -6.8, 18.45], [-5.79, -4.05, 30.78], [-6.11, -8.1, 30.73], [-1.36, -5.75, 30.85], [-1.87, -3.22, 30.95], [-2.03, -0.84, 30.52], [-3.49, -7.14, 30.48], [-4.24, -1.96, 30.17], [-3.52, -4.67, 30.02], [-5.52, -6.09, 29.49], [-1.24, -7.35, 28.87], [-0.41, -1.81, 28.96], [-1.22, -4.9, 28.54], [-2.67, -2.91, 28.37], [-3.01, -0.48, 28.18], [-3.44, -6.29, 28.0], [-4.87, -4.24, 27.94], [-5.61, -7.66, 27.53], [-4.82, -1.83, 27.46], [-0.5, -3.2, 26.89], [-2.54, -4.55, 26.37], [-1.76, -7.0, 26.34], [-2.52, -2.11, 25.96], [-3.96, -0.09, 25.82], [-4.35, -5.89, 25.67], [-4.74, -3.45, 25.51], [-6.18, -1.42, 25.37], [-0.55, -4.8, 24.99], [-6.15, -7.25, 24.97], [-1.81, -0.37, 24.37], [-3.85, -1.73, 23.82], [-3.07, -4.18, 23.8], [-3.83, -7.55, 23.41], [-5.25, -5.52, 23.28], [-5.67, -3.09, 23.1], [-6.08, -0.64, 22.96], [-1.1, -6.86, 22.8], [-1.86, -2.0, 22.41], [-1.1, -4.45, 22.38], [-3.13, -5.78, 21.86], [-5.14, -7.18, 21.31], [-4.4, -1.41, 21.29], [-5.15, -4.75, 20.85], [-0.23, -2.74, 20.67], [-0.53, -0.28, 20.45], [-0.98, -6.1, 20.39], [-2.41, -4.08, 20.16], [-3.05, -7.52, 20.0], [-2.43, -1.66, 19.92], [-4.48, -3.01, 19.33], [-0.13, -4.4, 18.7]], "largest_force_eV_per_A": 0.027}, "notes_on_the_results": {"warnings": ["In the joined cell, through much of the slab of Sn, some distances between neighbours have changed by about 0.3 Å beyond any strain, so it may no longer have the structure that is named.", "Alone, the slab of CuAl has rearranged, moving an atom of Cu by 2.7 Å. Its bare levels are that slab's, and the work is measured against it.", "The joined cell is the search's own, and wasn't started again from the lower bare film, so it may not be the lowest. A lower one would have a higher work, and could have another line-up and dipole.", "The comparison with measurements had each search's own bare slabs and joined cell, so it doesn't test a work that is found this way."]}, "run_times": ["structure search with the learned potential PET-MAD and D3 (74 atoms): 216 s on 16 vCPUs (AMD EPYC).", "r²SCAN+rVV10 relaxation of a slab in our DFT code, 7 runs (24 to 74 atoms): 34 to 229 s each on 16 vCPUs (AMD EPYC, Intel Xeon).", "r²SCAN+rVV10 single point of a slab in our DFT code, 7 runs (24 to 74 atoms): 23 to 141 s each on 16 vCPUs (AMD EPYC, Intel Xeon).", "r²SCAN+rVV10 relaxation of the film that starts from the table's slab in our DFT code (50 atoms): 164 s on 16 vCPUs (Intel Xeon).", "r²SCAN+rVV10 single point of the film that starts from the table's slab in our DFT code (50 atoms): 138 s on 16 vCPUs (Intel Xeon)."]}